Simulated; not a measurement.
{"material": "amorphous SiO₂/largely crystalline HfO₂ with an oxide layer of 75% Sc and 25% Nb", "family": "dipole layers between amorphous silica and largely crystalline hafnia", "design": {"dopant": "Sc", "codopant": "Nb", "share": 25}, "added_cations_1e14_per_cm2": {"Nb": 1.81, "Sc": 5.44}, "method": "Learned potentials made this structure. NEP89 quenched the two films, and PET-MAD relaxed them, and then, with every mass set to 25 u, melted the middle of the stack at 5000 K, held it at 3200 K for 4.5 ps, cooled it to 1400 K in 9 ps and then to 100 K, and relaxed it. r²SCAN at 500 eV (PAW, Γ point, dipole correction) then relaxed it for up to 12 steps, towards 0.12 eV/Å. Atoms tagged 0 stayed where the potentials put them, and those tagged 2 moved as one body. The undoped stacks' and crystalline oxides' values were calculated beforehand in the DFT code, with the same PAW files. A threshold shift is the vacuum step of a blank, which is the same stack with a layer of HfO₂, less this stack's.", "check_against_measurements": "This method missed its check: for six elements, differences between mean shifts were 0.32 V off, where 0.25 was allowed and predicting no change gives 0.44. That supports a large change's direction, and not its size. The other quantities are unchecked. No measured shift was compared for Nb. Measured with Sc alone, in other stacks: −0.05 V for a whole film of its oxide, with fixed charge taken out (Adachi et al., ECS Transactions 11(4), 157, 2007).", "limits": "There is no silicon channel, gate metal or fixed charge, and the layer was put at the interface by hand. The potentials have no explicit long-range electrostatics. PET-MAD's energies favour large dipoles more than r²SCAN's do, so it probably exaggerates differences between layers. The slab's free faces can set its gap. The melt's height is fixed by an assumed volume for each oxide, which the added thickness mostly repeats.", "note": "This is one small glass. Its step scatters from glass to glass by 0.6 to 1.2 V, depending on the layer, so only the mean of many is a prediction. A state's shares are as the DFT code divides it among the atoms, and another division would give other shares.", "zero_of_the_shifts": "The blank only adds HfO₂ to HfO₂, which should shift nothing, yet its vacuum step lies 0.26 ± 0.05 V from that of the stack with no layer, for an unknown cause. So the zero of these shifts is unsure by about that much, and those from the blank were mostly more negative than the measured ones. This layer's mean shift is negative from the blank and positive from the stack with no layer, so the calculation doesn't show which way it moves a threshold.", "threshold_shift_of_all_cells_V": {"mean": -0.209, "standard_error": 0.058, "cells": 128, "mean_from_the_stack_with_no_layer": 0.055}, "r2SCAN": {"vacuum_step_hafnia_less_silica_eV": -1.219, "slab_gap_eV": 3.402, "highest_filled_state_shares": {"O": 0.94, "Si": 0.0, "Hf": 0.06, "Nb": 0.0, "Sc": 0.0}, "lowest_empty_state_shares": {"O": 0.32, "Si": 0.0, "Hf": 0.04, "Nb": 0.58, "Sc": 0.05}, "threshold_shift_V": -0.426, "largest_force_left_eV_per_angstrom": 0.698, "dopants": {"Nb": {"effective_coordination_number": 5.33, "oxygen_bond_angstrom": 1.981, "share_of_its_oxygens_on_Si": 0.0, "share_of_its_oxygens_on_Hf": 0.64}, "Sc": {"effective_coordination_number": 4.87, "oxygen_bond_angstrom": 2.085, "share_of_its_oxygens_on_Si": 0.38, "share_of_its_oxygens_on_Hf": 0.46}}, "Si_O_Si_bridges": 45, "oxygens_on_one_Si": 6, "O_O_bonds": 0}, "structure_from_the_learned_potentials": {"cell_angstrom": [10.5, 10.5, 29.0], "elements": "O Si Si O O Si Si O O Si O O Si O O O O O Si O O O O O O O O O Si O O Si O O O Si Si O O O Si O O O Si O O Si O O Si Si Si O Si O O O O Si O O Si Si Si O Si Si O O O O O O Hf O Hf Hf O O O O Hf Hf O Hf O O O O O O Hf Hf O O Hf Hf O O Hf O O Hf Hf O O O O Hf Hf O O Hf O O Hf O O O O O Hf O O Hf O Hf O Hf O O O O Hf O O O Hf O O O O Hf O O O O Nb Nb Sc O O Sc O Sc Sc Sc O O Sc O O O O O", "tags": "0111010000010110100011110101010100000000111101111010001110010101110110011122112221212211122212112211221222211112112111221212121112222212112211211111111111111111111111", "positions_angstrom": [[0.079, 10.281, 7.695], [7.649, 2.912, 11.824], [8.163, 5.489, 10.8], [1.122, 3.754, 9.868], [1.404, 2.57, 7.492], [6.912, 3.419, 9.141], [5.028, 10.358, 7.06], [2.867, 2.865, 5.381], [10.083, 4.404, 7.715], [9.795, 4.608, 6.104], [2.537, 8.238, 8.464], [7.85, 2.567, 10.206], [1.362, 2.436, 5.87], [8.23, 7.093, 10.994], [4.752, 0.643, 10.977], [9.0, 10.304, 5.536], [9.703, 5.028, 10.976], [5.268, 10.115, 8.639], [1.043, 3.939, 8.291], [8.203, 4.44, 5.752], [8.456, 9.326, 9.438], [6.231, 7.678, 9.67], [1.573, 4.67, 12.204], [0.723, 8.89, 10.174], [4.459, 1.349, 6.756], [2.603, 0.169, 9.684], [0.972, 0.906, 5.48], [4.049, 8.566, 10.527], [0.024, 10.211, 6.058], [5.223, 6.637, 14.543], [4.045, 9.175, 6.527], [4.909, 2.282, 11.09], [6.815, 3.069, 7.536], [0.403, 8.743, 5.537], [2.076, 5.134, 7.897], [9.358, 0.05, 8.748], [3.682, 5.298, 8.118], [0.218, 3.483, 5.343], [10.279, 6.094, 5.654], [7.656, 1.917, 5.417], [4.855, 7.129, 10.342], [3.203, 7.491, 13.335], [7.429, 4.536, 11.924], [3.566, 2.916, 11.695], [0.621, 7.326, 6.277], [4.108, 5.818, 9.631], [3.817, 4.815, 13.499], [4.113, 10.062, 9.881], [6.907, 9.399, 11.67], [2.228, 7.192, 6.066], [1.14, 10.446, 10.48], [4.264, 2.882, 6.227], [7.805, 0.562, 6.281], [8.265, 0.832, 7.826], [0.791, 5.026, 10.839], [5.413, 3.058, 9.767], [7.426, 4.964, 9.397], [6.435, 10.212, 6.277], [4.238, 3.925, 7.485], [4.334, 6.349, 13.213], [4.31, 6.599, 7.365], [1.26, 6.412, 10.143], [3.308, 7.849, 7.075], [2.762, 3.767, 12.842], [1.148, 7.714, 9.172], [10.296, 0.74, 9.916], [7.058, 3.302, 5.965], [7.469, 8.467, 10.46], [5.13, 6.502, 11.815], [5.545, 3.432, 5.348], [0.199, 7.421, 7.861], [8.697, 2.3, 12.827], [6.75, 6.028, 17.604], [3.986, 10.343, 13.759], [4.259, 3.816, 22.131], [0.377, 3.819, 23.606], [6.043, 9.269, 19.599], [3.559, 0.37, 18.122], [5.674, 5.571, 21.648], [3.145, 5.566, 21.843], [2.819, 0.315, 23.654], [8.819, 10.386, 15.692], [6.922, 2.065, 23.232], [0.437, 8.931, 19.5], [8.396, 5.566, 21.843], [6.923, 9.065, 23.232], [9.131, 3.407, 15.918], [2.768, 1.226, 16.367], [4.584, 9.052, 18.221], [8.068, 7.315, 23.655], [5.628, 3.819, 23.603], [5.672, 2.069, 21.646], [3.276, 7.537, 18.355], [1.674, 9.064, 23.233], [7.039, 2.163, 17.457], [1.52, 7.007, 19.165], [1.673, 5.565, 23.234], [4.26, 7.316, 22.133], [1.424, 9.512, 15.313], [1.365, 0.253, 12.038], [1.673, 2.065, 23.232], [0.378, 0.319, 23.605], [0.333, 1.304, 14.941], [9.511, 3.816, 22.131], [9.51, 7.318, 22.132], [0.377, 7.321, 23.608], [0.423, 2.07, 21.648], [9.698, 3.68, 19.979], [10.196, 0.29, 19.953], [7.774, 4.093, 17.226], [5.768, 5.63, 19.528], [3.146, 9.065, 21.843], [2.386, 1.722, 19.139], [8.298, 7.307, 18.239], [8.069, 0.315, 23.654], [6.169, 4.11, 15.947], [1.508, 2.681, 16.052], [4.605, 3.858, 20.064], [2.818, 7.313, 23.656], [3.145, 2.068, 21.842], [3.405, 3.797, 16.379], [8.395, 9.067, 21.843], [0.486, 2.15, 19.479], [2.819, 3.815, 23.657], [9.64, 7.332, 19.93], [9.509, 0.317, 22.13], [4.445, 7.275, 20.042], [3.142, 3.674, 18.587], [7.202, 8.951, 17.538], [4.258, 0.317, 22.131], [5.627, 0.32, 23.604], [0.424, 5.571, 21.649], [8.396, 2.067, 21.842], [5.627, 7.319, 23.607], [0.303, 5.33, 19.433], [0.424, 9.069, 21.647], [6.172, 9.089, 14.661], [6.14, 2.232, 12.198], [6.924, 5.565, 23.233], [5.674, 9.069, 21.649], [9.927, 8.809, 17.677], [4.625, 2.245, 18.128], [8.069, 3.815, 23.656], [6.164, 2.124, 19.483], [7.14, 0.39, 19.638], [1.791, 4.075, 20.014], [1.099, 3.772, 17.741], [2.054, 9.439, 18.389], [6.813, 10.11, 16.021], [0.108, 10.22, 16.397], [4.685, 5.503, 16.147], [3.479, 7.287, 16.397], [0.302, 1.252, 17.488], [5.287, 2.34, 16.182], [4.582, 0.347, 19.981], [8.824, 1.896, 14.74], [2.046, 0.505, 13.821], [3.986, 8.467, 14.807], [5.183, 0.264, 16.64], [7.014, 7.398, 19.76], [5.875, 0.016, 12.987], [6.736, 1.196, 14.737], [4.124, 5.548, 18.216], [7.034, 3.99, 19.261], [9.308, 5.565, 17.945], [2.229, 2.742, 13.981]]}, "structure_after_r2SCAN": {"cell_angstrom": [10.5, 10.5, 29.0], "elements": "O Si Si O O Si Si O O Si O O Si O O O O O Si O O O O O O O O O Si O O Si O O O Si Si O O O Si O O O Si O O Si O O Si Si Si O Si O O O O Si O O Si Si Si O Si Si O O O O O O Hf O Hf Hf O O O O Hf Hf O Hf O O O O O O Hf Hf O O Hf Hf O O Hf O O Hf Hf O O O O Hf Hf O O Hf O O Hf O O O O O Hf O O Hf O Hf O Hf O O O O Hf O O O Hf O O O O Hf O O O O Nb Nb Sc O O Sc O Sc Sc Sc O O Sc O O O O O", "tags": "0111010000010110100011110101010100000000111101111010001110010101110110011122112221212211122212112211221222211112112111221212121112222212112211211111111111111111111111", "positions_angstrom": [[0.079, 10.281, 7.695], [7.733, 2.877, 11.787], [8.201, 5.459, 10.787], [1.134, 3.758, 9.868], [1.404, 2.57, 7.492], [6.952, 3.403, 9.13], [5.028, 10.358, 7.06], [2.867, 2.865, 5.381], [10.083, 4.404, 7.715], [9.795, 4.608, 6.104], [2.537, 8.238, 8.464], [7.909, 2.543, 10.167], [1.362, 2.436, 5.87], [8.244, 7.063, 10.917], [4.764, 0.635, 10.951], [9.0, 10.304, 5.536], [9.744, 5.028, 11.002], [5.268, 10.115, 8.639], [1.043, 3.939, 8.291], [8.203, 4.44, 5.752], [8.517, 9.264, 9.339], [6.281, 7.654, 9.488], [1.681, 4.745, 12.155], [0.74, 8.9, 10.176], [4.459, 1.349, 6.756], [2.626, 0.146, 9.615], [0.972, 0.906, 5.48], [4.126, 8.542, 10.478], [0.024, 10.211, 6.058], [5.399, 6.645, 14.334], [4.045, 9.175, 6.527], [4.97, 2.257, 11.064], [6.815, 3.069, 7.536], [0.403, 8.743, 5.537], [2.076, 5.134, 7.897], [9.358, 0.05, 8.748], [3.682, 5.298, 8.118], [0.218, 3.483, 5.343], [10.279, 6.094, 5.654], [7.656, 1.917, 5.417], [4.934, 7.123, 10.226], [3.366, 7.454, 13.074], [7.485, 4.495, 11.914], [3.636, 2.918, 11.659], [0.621, 7.326, 6.277], [4.115, 5.806, 9.619], [3.963, 4.819, 13.413], [4.129, 10.052, 9.864], [6.953, 9.371, 11.489], [2.228, 7.192, 6.066], [1.173, 10.457, 10.441], [4.264, 2.882, 6.227], [7.805, 0.562, 6.281], [8.265, 0.832, 7.826], [0.824, 5.045, 10.826], [5.459, 3.042, 9.747], [7.466, 4.94, 9.386], [6.435, 10.212, 6.277], [4.238, 3.925, 7.485], [4.523, 6.341, 13.017], [4.31, 6.599, 7.365], [1.267, 6.425, 10.123], [3.308, 7.849, 7.075], [2.842, 3.805, 12.772], [1.146, 7.728, 9.165], [10.301, 0.738, 9.913], [7.058, 3.302, 5.965], [7.508, 8.414, 10.319], [5.35, 6.453, 11.645], [5.545, 3.432, 5.348], [0.199, 7.421, 7.861], [8.817, 2.278, 12.755], [7.223, 5.972, 17.393], [4.199, 10.305, 13.649], [4.638, 3.785, 21.798], [0.756, 3.788, 23.272], [6.261, 9.167, 19.213], [3.825, 0.374, 17.686], [6.053, 5.54, 21.315], [3.524, 5.535, 21.51], [3.198, 0.284, 23.321], [9.122, 10.285, 15.602], [7.302, 2.034, 22.898], [0.737, 8.924, 19.173], [8.775, 5.535, 21.51], [7.302, 9.033, 22.899], [9.78, 3.343, 15.69], [2.611, 1.026, 16.066], [4.676, 8.991, 17.855], [8.447, 7.283, 23.322], [6.007, 3.788, 23.27], [6.051, 2.038, 21.313], [3.587, 7.355, 18.007], [2.053, 9.032, 22.9], [7.534, 2.136, 17.02], [1.87, 7.067, 18.911], [2.052, 5.534, 22.901], [4.639, 7.285, 21.8], [1.782, 9.341, 14.992], [1.495, 0.292, 11.964], [2.052, 2.034, 22.898], [0.757, 0.288, 23.272], [0.513, 1.101, 14.742], [9.89, 3.785, 21.798], [9.889, 7.286, 21.799], [0.756, 7.289, 23.274], [0.802, 2.039, 21.315], [10.043, 3.688, 19.675], [10.508, 0.272, 19.665], [8.19, 4.127, 16.951], [6.176, 5.584, 19.186], [3.525, 9.034, 21.51], [2.703, 1.733, 18.739], [8.682, 7.293, 17.99], [8.448, 0.284, 23.321], [6.49, 4.142, 15.722], [1.376, 2.781, 15.873], [4.982, 3.807, 19.714], [3.197, 7.282, 23.323], [3.524, 2.037, 21.509], [3.442, 3.73, 16.133], [8.774, 9.035, 21.51], [0.801, 2.141, 19.192], [3.198, 3.784, 23.324], [9.993, 7.305, 19.632], [9.888, 0.286, 21.797], [4.831, 7.237, 19.677], [3.47, 3.622, 18.275], [7.364, 8.799, 17.309], [4.638, 0.286, 21.798], [6.006, 0.289, 23.271], [0.804, 5.539, 21.316], [8.775, 2.036, 21.508], [6.006, 7.288, 23.274], [0.692, 5.293, 19.117], [0.803, 9.038, 21.314], [6.473, 9.016, 14.408], [6.219, 2.197, 12.154], [7.303, 5.534, 22.9], [6.053, 9.038, 21.316], [10.198, 8.788, 17.421], [4.974, 2.217, 17.726], [8.448, 3.784, 23.323], [6.451, 2.043, 19.159], [7.379, 0.3, 19.247], [2.18, 4.041, 19.758], [1.346, 3.924, 17.566], [2.091, 9.592, 17.788], [7.201, 9.946, 15.779], [0.717, 10.203, 16.247], [4.696, 5.291, 15.706], [3.513, 7.069, 16.063], [0.416, 1.408, 17.266], [5.92, 2.234, 15.87], [4.852, 0.311, 19.602], [9.081, 1.741, 14.639], [2.295, 0.56, 13.712], [4.022, 8.425, 14.605], [5.525, 0.221, 16.377], [7.366, 7.366, 19.504], [6.058, -0.039, 12.876], [7.041, 1.084, 14.49], [4.535, 5.491, 17.84], [7.398, 3.884, 18.892], [9.7, 5.561, 17.626], [2.238, 2.799, 13.873]]}, "run_times": ["melt and quench of 2 cells with the learned potential PET-MAD, 64 runs (166 atoms): 2,977 to 4,756 s each on 4 vCPUs (AMD EPYC, Intel Xeon).", "r²SCAN relaxation, 128 runs (166 atoms): 106 to 1,069 s each on 16 vCPUs (AMD EPYC, Intel Xeon).", "HSE06 single point, 4 runs (166 atoms): 467 to 502 s each on 16 vCPUs (AMD EPYC)."]}